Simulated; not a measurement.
{"what": "Modifying a surface, as before an etch: added HF, on a rearranged form of amorphous HfO₂ with F", "coverage": "6 HF molecules in the cell, which is 5.0 per nm²", "series": "The coverage changes, through 1, 2, 4, 6 and 8 in the cell.", "method": "Plane-wave PAW DFT in our DFT code, with a smooth cutoff centred on 570 eV, a Γ-centred 2×2 mesh, a dipole correction, and Gaussian smearing of 0.02 eV, extrapolated to zero. Slabs and gases were relaxed in r²SCAN+rVV10. RPBE, rev-vdW-DF2 and HSE06 are single points on the r²SCAN+rVV10 structures and lattice, and of those only rev-vdW-DF2 has dispersion. The cell keeps the untreated lattice, so a modified layer can be strained. Energies have no zero-point, thermal or spin–orbit terms, and none is a barrier. Each slab's energy had a search for lower electronic states, spin-polarised ones included (a lighter one in HSE06). Each gas is the lowest of a few shapes, in each functional's own lowest spin, which needn't be the measured ground state.", "starting_surface": "Hf₂₈F₈H₆O₅₅, over 119.5 Å². The slab was cut from a glass that the learned potential PET-MAD-S 1.6 quenched from the melt, and that r²SCAN+rVV10 relaxed to zero stress. Its lower part is held, and carries three split water molecules. That potential placed the water, and annealed the slab, and r²SCAN+rVV10 then chose among several forms. The top's F atoms took the places of the hydroxyls from four split water molecules. This is one patch of 1.2 nm² of one glass, whose sites differ from each other and from other patches'. All that, and any count in its name, describes the surface as it was first made. A further search with nothing added, on learned potentials and then in DFT, found a rearranged form, which is the start here. Its energy against the first, in eV a cell, is -0.29 in r²SCAN+rVV10, -0.28 in RPBE and -0.23 in rev-vdW-DF2. Back bonds broken: 5 Hf–F and 4 Hf–O. New ones: 3 Hf–O and 4 Hf–F. A real surface needn't have this form.", "search": "Basin hopping with short anneals, on the learned potentials PET-MAD-XS and PET-MAD-S (1.6), which have no spin, tried 8,682 structures, with the added atoms on the surface, in its bonds and beneath it. From the lowest, 400 more were tried on another learned potential. The lowest from a search that began on the surface as it was first made was a start and a candidate too. The lowest structures at a neighbouring coverage (after a further search) were also tried here, first on a learned potential. The structure shown was missed by this coverage's own search, and found by a further search from a neighbouring coverage's lowest. The surface's own atoms could move, but none was added or lost. A structure didn't count if a molecule had come off (but for a hydride that hydrogen bonds hold), if two like added atoms had bonded, if one lay among the held atoms, or if it stood over 6 Å above the starting top. DFT calculated 23 of them and relaxed 18, with PET-MAD-S choosing the optimiser's steps. The lowest in this cell needn't be the real surface's form, nor one that it can reach.", "known_errors": "This surface's values haven't been checked against measurements. On elemental metals, r²SCAN+rVV10 overbound 14 measured adatoms by a mean 12% of their bonds (0.41 eV), and RPBE erred by 5%. Against nine measured enthalpies of reactions among main-group gases, the bare electronic energies were off by a mean 2% (0.16 eV) in r²SCAN+rVV10, 8% in RPBE, 5% in rev-vdW-DF2 and 2% in HSE06. Against four of tungsten's fluorides, which also lack spin–orbit coupling, r²SCAN+rVV10 overbound by a mean 7% (0.9 eV). Removal energies haven't been checked against measurements, and aren't etch rates. They can jump by several eV between coverages, with how well the hole heals. Of about 1,600 whose remaining atoms another calculation also reached, a fifth were over 10% lower with the rest in its lowest known form. RPBE's removal energies can be far below the others'. In one test each on Si, TiN and HfO₂, relaxing the slabs in RPBE at its own volume raised them by 1, 5 and 19% (up to 0.65 eV), which closed under a fifth of that difference. A second search, twice as hard and from another seed, ended over 0.05 eV a cell above or below the first in 3 of 78 plain overlayers, and in 33 of 76 rebuilt layers. Those 33 differed by a median 3% of the mean reaction energy (0.04 eV), and four by over 10%. On the same structures and one k-point, VASP differed from our DFT code by a mean 0.7% in both 173 reaction energies (0.01 eV) and 100 removal energies (0.03 eV). Lower structures can still have been missed. A rebuilt layer's shift of levels depends on the structure that its search ended in, which all the methods share. In 76 such layers a second search moved it by a mean 22% (0.24 eV) in r²SCAN+rVV10, and by up to 2 eV, with a change of sign. It moved 78 plain overlayers' shifts by a mean 4%, and seven of those by 0.05 to 0.5 eV.", "lowest_structure_in_r²SCAN+rVV10": "Back bonds broken in the cell: 8 (4 of them to the starting surface's bridging OH, NHₓ or F). Added atoms that lie beneath a neighbour, other than H on N, O or a halogen: 2. Atoms other than H, N, O, S and halogens that lie over 1.2 Å from the starting places that they best match: 1 Hf (up to 1.5 Å). Still whole: 1 of the 6 HF. New bonds among the surface's own atoms: 3 Hf–O and 1 Hf–F. These changes count from the rearranged start. Of the back bonds of the surface as it was first made it breaks fewer (3), so some may only undo that rearrangement. Formed, and still on the surface: 1 H₂O (1 bonded to an atom of the surface).", "reaction_energies_eV (negative is downhill)": [{"reaction": "HF(g) → HF(surface, split or whole)", "mean_from_the_starting_surface": {"r²SCAN+rVV10": -1.35, "RPBE": -0.75, "rev-vdW-DF2": -1.16, "HSE06": -1.05}, "methods_on_its_sign": "they agree", "mean_from_4_to_6_in_the_cell": {"r²SCAN+rVV10": -1.21, "RPBE": -0.47, "rev-vdW-DF2": -1.0, "HSE06": -0.86}}], "taking_off_an_atom": {"about": "The energy to take one atom of the surface into the gas, alone or with ligands from within 5 Å. PET-MAD-S ranked up to 12 unlike atoms that have enough within that reach, mostly with only their own and the nearest others, and DFT relaxed what the easiest of those left behind. That had no further search, so each value is an upper bound on its reaction's energy in this cell. A lone atom was taken from a modified site. Bonds and moves are net changes, since a like atom can drop into the hole. Only these products were tried.", "from_this_surface": [{"leaves_as": "HfF₄(g)", "its_unpaired_electrons_in_r²SCAN+rVV10": 0, "energy_eV": {"r²SCAN+rVV10": 3.3, "RPBE": 1.15, "rev-vdW-DF2": 2.56, "HSE06": 2.32}, "methods_on_the_sign": "they agree", "bonds_cut": {"Hf–O": 1, "Hf–F": 4}, "net_bonds_gained_by_the_rest": {"Hf–O": 1}, "its_ligands": "It had 4 of its 4 ligands already.", "atoms_tried": 7, "largest_move_of_the_rest_Å": 4.15}, {"leaves_as": "H₂O(g)", "its_unpaired_electrons_in_r²SCAN+rVV10": 0, "energy_eV": {"r²SCAN+rVV10": 1.45, "RPBE": 0.78, "rev-vdW-DF2": 1.27, "HSE06": 1.17}, "methods_on_the_sign": "they agree", "bonds_cut": {"Hf–O": 1}, "net_bonds_gained_by_the_rest": {"Hf–F": 1}, "its_ligands": "It had 2 of its 2 ligands already.", "atoms_tried": 6, "largest_move_of_the_rest_Å": 0.67, "with_the_rest_in_its_lowest_known_form": {"about": "Another calculation reached a lower structure of the remaining atoms, by taking H₂O off the surface with added HF (6 in the cell), in another structure of that surface. Getting there from this one may take several hops, which weren't calculated.", "energy_eV": {"r²SCAN+rVV10": 1.19, "RPBE": 0.31, "rev-vdW-DF2": 0.95, "HSE06": 0.77}}}]}, "the_modified_layer": {"about": "All in r²SCAN+rVV10, as means over each group. For the surface's own atoms, two numbers are the values before and after the modification. Bonds are judged by distance. A back bond joins two of the starting surface's atoms, other than H and terminal groups, and counts as broken once it's 25% longer or another atom has gone into it. ICOHP (more negative for a stronger covalent bond, and not a bond energy) and the bond order ICOBI come from our DFT code's own, still provisional projection, and compare only between bonds of the same elements. Bader's charges are left out where their basins are in doubt. Löwdin's depend on the projection, and show only trends. The starting surface already has atoms like the added ones, so which count as added, here and in the structure, goes only by matching their places, and differs from the net change. That also counts any contact that has only slipped across our limit for a bond, with hardly a move.", "added_atoms": [{"atoms": "2 F, bonded to 1 Hf", "height_over_those_Å": 1.59, "Bader_charge_e": -0.71, "Löwdin_charge_e": -0.45, "F–Hf": {"length_Å": 1.916, "range_Å": [1.89, 1.94], "ICOHP_eV": -7.02, "ICOBI": 0.81}}, {"atoms": "2 F, bonded to 2 Hf, with at least one of those over 0.6 Å above it", "height_over_those_Å": -0.48, "Bader_charge_e": -0.77, "Löwdin_charge_e": -0.47, "F–Hf": {"length_Å": 2.155, "range_Å": [2.07, 2.21], "ICOHP_eV": -3.6, "ICOBI": 0.36}}, {"atoms": "1 F, bonded to 1 H and 1 Hf", "height_over_those_Å": 0.81, "Bader_charge_e": -0.77, "Löwdin_charge_e": -0.46, "F–Hf": {"length_Å": 2.153, "ICOHP_eV": -3.73, "ICOBI": 0.38}, "F–H": {"length_Å": 1.15, "ICOHP_eV": -5.39, "ICOBI": 0.37}}, {"atoms": "1 F, bonded to 2 Hf", "height_over_those_Å": 1.01, "Bader_charge_e": -0.77, "Löwdin_charge_e": -0.48, "F–Hf": {"length_Å": 2.153, "range_Å": [2.09, 2.21], "ICOHP_eV": -3.73, "ICOBI": 0.38}}, {"atoms": "5 H, bonded to 1 O", "height_over_those_Å": 0.5, "Bader_charge_e": 0.64, "Löwdin_charge_e": 0.43, "H–O": {"length_Å": 0.976, "ICOHP_eV": -9.1, "ICOBI": 0.73}}, {"atoms": "1 H, bonded to 2 F", "height_over_those_Å": 0.1, "Bader_charge_e": 0.74, "Löwdin_charge_e": 0.46, "H–F": {"length_Å": 1.134, "ICOHP_eV": -5.64, "ICOBI": 0.38}}], "net_change_in_the_count_of_F_atoms, by_their_bonds_to_atoms_other_than_H": {"F with 1": 5, "F with 2": 1}, "lowest_and_highest_added_atom_over_the_starting_top_Å": [-4.45, 0.1], "mean_distance_to_the_nearest_like_added_atom_Å": {"H": 3.06, "F": 2.8}, "the_surface's_atoms": [{"atoms": "1 F, bonded to 1 H of the added atoms", "rise_Å": -0.18, "Bader_charge_e": [-0.77, -0.76], "change_of_Löwdin_charge_e": 0.02, "back_bonds_an_atom": {"before": 2.0, "kept": 1.0, "broken": 1.0}, "kept_back_bonds": {"to": "Hf", "length_Å": [2.095, 2.155], "ICOHP_eV": [-4.32, -3.68], "ICOBI": [0.435, 0.374]}}, {"atoms": "2 Hf, bonded to 1 F of the added atoms", "rise_Å": 0.17, "Bader_charge_e": [2.68, 2.75], "change_of_Löwdin_charge_e": 0.05, "back_bonds_an_atom": {"before": 6.0, "kept": 6.0}, "kept_back_bonds": {"to": "F, O", "length_Å": [2.083, 2.163], "ICOHP_eV": [-4.97, -4.27], "ICOBI": [0.603, 0.509]}}, {"atoms": "1 Hf, bonded to 3 F of the added atoms", "rise_Å": 0.32, "Bader_charge_e": [2.67, 2.77], "change_of_Löwdin_charge_e": 0.05, "back_bonds_an_atom": {"before": 5.0, "kept": 3.0, "broken": 2.0, "new": {"O": 1.0}}, "kept_back_bonds": {"to": "O", "length_Å": [2.027, 2.071], "ICOHP_eV": [-5.63, -5.22], "ICOBI": [0.699, 0.65]}}, {"atoms": "1 Hf, bonded to 4 F of the added atoms", "rise_Å": 0.42, "Bader_charge_e": [2.8, 2.87], "change_of_Löwdin_charge_e": 0.08, "back_bonds_an_atom": {"before": 5.0, "kept": 2.0, "broken": 3.0}, "kept_back_bonds": {"to": "F, O", "length_Å": [2.034, 2.188], "ICOHP_eV": [-5.55, -3.62], "ICOBI": [0.673, 0.392]}}, {"atoms": "3 O, bonded to 1 H of the added atoms", "rise_Å": 0.28, "Bader_charge_e": [-1.35, -1.32], "change_of_Löwdin_charge_e": 0.03, "back_bonds_an_atom": {"before": 3.3, "kept": 2.3, "broken": 1.0, "new": {"Hf": 0.7}}, "kept_back_bonds": {"to": "Hf", "length_Å": [2.139, 2.251], "ICOHP_eV": [-4.61, -3.37], "ICOBI": [0.558, 0.388]}}, {"atoms": "1 lifted O, bonded to 2 H of the added atoms", "rise_Å": 2.22, "Bader_charge_e": [-1.28, -1.23], "change_of_Löwdin_charge_e": 0.04, "back_bonds_an_atom": {"before": 2.0, "kept": 1.0, "broken": 1.0}, "kept_back_bonds": {"to": "Hf", "length_Å": [1.955, 2.205], "ICOHP_eV": [-7.12, -3.73], "ICOBI": [0.934, 0.433]}}], "broken_back_bonds_in_the_cell": 8}, "levels_eV": {"about": "The edges are the highest filled and lowest empty levels on the mesh, from the vacuum over the top face. The whole slab's are often states of its untreated back, so the upper half's take only levels with a third or more of their weight above about the starting slab's middle, and can jump by 1 eV or more as a level crosses that share. They are a thin slab's, which may be surface states, and aren't the bulk's ionisation energy or electron affinity.", "edges": {"r²SCAN+rVV10": {"before": {"whole_slab": [-7.67, -3.36], "upper_half": [-7.68, -3.21]}, "after": {"whole_slab": [-7.42, -3.07], "upper_half": [-7.43, -2.95]}}, "HSE06": {"before": {"whole_slab": [-8.42, -2.99], "upper_half": [-9.11, -2.83]}, "after": {"whole_slab": [-8.19, -2.71], "upper_half": [-8.88, -2.56]}}}, "rise_of_the_vacuum_level_over_the_held_atoms'_potential": {"r²SCAN+rVV10": -0.3, "RPBE": -0.28, "rev-vdW-DF2": -0.31, "HSE06": -0.28}}, "other_structures": {"others_that_r²SCAN+rVV10_relaxed_to_within_0.01_to_0.2_eV_a_cell": 3, "some_with_other_sites_or_bonds (which needn't be the next lowest)": [{"r²SCAN+rVV10_energy_above_this_one_eV_a_cell": 0.13, "added_atoms": "5 H bonded to 1 O; 2 F bonded to 1 Hf; 2 F bonded to 2 Hf, with at least one of those over 0.6 Å above it; 1 F bonded to 1 H and 1 Hf; 1 F bonded to 2 Hf; 1 H bonded to 1 F. Broken bonds of the surface's own: 9. New ones: 4."}, {"r²SCAN+rVV10_energy_above_this_one_eV_a_cell": 0.28, "added_atoms": "6 H bonded to 1 O; 3 F bonded to 2 Hf, with at least one of those over 0.6 Å above it; 1 F bonded to 1 Hf; 1 F bonded to 2 Hf; 1 F bonded to 3 Hf. Broken bonds of the surface's own: 10. New ones: 4."}, {"r²SCAN+rVV10_energy_above_this_one_eV_a_cell": 2.29, "added_atoms": "4 H bonded to 1 F; 2 F bonded to 1 H; 2 F bonded to 1 H and 1 Hf; 2 F bonded to 1 Hf; 2 H bonded to 1 O. Broken bonds of the surface's own: 0."}]}, "structure": {"about": "Relaxed in r²SCAN+rVV10, in Cartesian Å, and without its 39 deepest atoms.", "cell": [[11.045, 0.0, 0.0], [-0.301, 10.819, 0.0], [0.0, 0.0, 32.0]], "added": ["F 5.00 7.33 15.06", "H 6.93 4.77 14.86", "H 5.78 3.79 14.40", "F 7.22 6.68 13.42", "F 8.32 1.19 12.97", "H 1.00 8.93 12.89", "H 10.66 3.39 12.84", "F 9.85 4.16 12.60", "H 7.00 2.53 12.03", "F 6.05 5.11 11.97", "F 5.55 7.52 11.89", "H 5.68 4.64 10.51"], "others": ["O 5.98 4.71 14.70", "F 5.55 2.36 13.66", "Hf 5.04 6.29 13.48", "F 3.74 4.87 13.48", "F 3.17 7.29 13.01", "F 2.95 2.34 12.95", "F 0.49 2.69 12.87", "F 3.08 10.63 12.54", "F 5.81 10.75 12.37", "Hf 4.63 1.55 12.10", "O 0.99 8.64 11.97", "O 1.15 5.05 11.71", "O 9.51 6.83 11.63", "Hf 7.95 0.15 11.37", "Hf 7.49 6.62 11.35", "Hf 2.08 6.82 11.34", "O 9.65 10.46 11.33", "Hf 1.88 3.12 11.27", "O 6.54 2.22 11.22", "O 1.60 1.12 10.93", "O 7.93 8.69 10.91", "F 3.60 5.65 10.85", "O 3.86 2.95 10.76", "Hf 10.35 5.11 10.74", "Hf 10.09 8.56 10.68", "O 8.29 4.80 10.64", "Hf 2.35 10.18 10.60", "O 4.41 0.38 10.44", "O 8.80 1.67 10.23", "O -0.05 3.10 10.22", "O 2.99 8.20 10.20", "O 0.45 6.94 10.00", "Hf 10.76 1.03 9.97", "O 0.47 9.83 9.71", "O 6.67 10.48 9.60", "O 5.82 4.32 9.59", "Hf 7.62 3.16 9.53", "O 6.77 6.87 9.45", "O 2.04 3.99 9.22", "Hf 3.96 3.91 8.81", "Hf 7.33 8.72 8.79", "O 9.38 8.10 8.79", "O 10.35 5.07 8.69", "Hf 5.24 0.31 8.63", "O 2.81 10.20 8.51", "O 0.98 1.48 8.32", "O 4.18 6.13 8.32", "O 9.97 0.16 8.24", "O 6.85 1.81 8.20", "Hf 3.39 7.98 8.18", "O 5.19 9.05 8.17", "O 4.28 2.08 8.06", "O 7.73 4.50 7.96", "Hf 0.52 3.44 7.92", "Hf -0.15 6.86 7.83", "Hf 0.73 10.25 7.70", "Hf 6.21 5.76 7.69", "O 1.47 8.17 7.66"]}, "run_times": ["r²SCAN+rVV10 relaxation of the starting surface in our DFT code, with other functionals' single points, 2 runs (97 atoms): 1,041 to 1,317 s each on 16 vCPUs (AMD EPYC, Intel Xeon 6975P-C).", "r²SCAN+rVV10 relaxations of a gas in our DFT code, with other functionals' single points, 3 runs (2 to 5 atoms): 202 to 1,851 s each on 8 vCPUs (AMD EPYC).", "relaxations with the treatment undone, on the learned potential PET-MAD-S (1.6): 47 s on 16 vCPUs (AMD EPYC).", "HSE06 single points in our DFT code, from r²SCAN+rVV10's states (97 atoms): 3,167 s on 32 vCPUs (Intel Xeon).", "basin hopping on the learned potentials PET-MAD-XS and PET-MAD-S (1.6), 3 runs (109 atoms): 2,926 to 3,499 s each on 16 vCPUs (AMD EPYC).", "random changes to structures, with no calculation, 2 runs: 9 to 11 s each on 4 vCPUs (AMD EPYC, Intel Xeon).", "relaxations with a learned potential, and not DFT, 3 runs (109 atoms): 4 to 32 s each on one shared H100.", "r²SCAN+rVV10 relaxations of a coverage's candidates in our DFT code, with other functionals' single points, 2 runs (109 atoms): 1,548 to 9,958 s each on 16 vCPUs (AMD EPYC 9755).", "r²SCAN+rVV10 relaxations of the surfaces that products leave behind, in our DFT code, with other functionals' single points (104 atoms): 2,106 s on 16 vCPUs (AMD EPYC).", "HSE06 single points in our DFT code, from r²SCAN+rVV10's states (106 atoms): 159 s on one H100."]}